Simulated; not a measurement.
{"title": "CH(CH₃)₂* → H* + C₃H₆(g), at the two atoms of one dimer (Si–CH(CH₃)₂ and Si–H) on otherwise H-covered Si(001)-2×1", "sort": "β-hydride elimination", "process": "epitaxy on Si from the vapour, or its doping, pretreatment or contamination", "equation": "CH(CH₃)₂* → H* + C₃H₆(g)", "surface": "H-covered Si(001)-2×1: rows of dimers, eight to a cell. Each dangling bond bears H, except at the reacting site. The site is the two atoms of one dimer (Si and Si), of which the first bears CH(CH₃)₂ and the second H. In the equation, * marks a group on the surface.", "series": [{"series": "β-hydride elimination, as the reaction changes (crystal: Si; face: (001)-2×1; cover of the other sites: H; site: the two atoms of one dimer; other atom's group: H)", "what_changes": "the reaction", "here": "CH(CH₃)₂* → H* + C₃H₆(g), at the two atoms of one dimer (Si–CH(CH₃)₂ and Si–H)"}, {"series": "β-hydride elimination, as the cover of the other sites changes (reaction: CH(CH₃)₂* → H* + C₃H₆(g); crystal: Si; face: (001)-2×1; other atom's group: H; at the two atoms of one dimer (Si–CH(CH₃)₂ and Si–H))", "what_changes": "the cover of the other sites", "here": "H"}, {"series": "β-hydride elimination, as the crystal changes (reaction: CH(CH₃)₂* → H* + C₃H₆(g); face: (001)-2×1; cover of the other sites: H; site: the two atoms of one dimer; other atom's group: H)", "what_changes": "the crystal", "here": "Si, at the two atoms of one dimer (Si–CH(CH₃)₂ and Si–H)"}, {"series": "β-hydride elimination, as the top layers change (reaction: CH(CH₃)₂* → H* + C₃H₆(g); crystal: Si; face: (001)-2×1; cover of the other sites: H; site: the two atoms of one dimer; other atom's group: H)", "what_changes": "the top layers", "here": "the crystal's own, at the two atoms of one dimer (Si–CH(CH₃)₂ and Si–H)"}], "method": {"slab": "The slab has 7 atomic layers, and was built at the bulk's r²SCAN+rVV10 lattice constants. Its lowest two layers are held, as is the underside's ending of H. The top's reconstruction and cover were chosen, and weren't tested against others. For this record DFT relaxed all but the 64 held atoms of the slab's 169 (Si₁₁₂C₃H₅₄), in a periodic cell of 15.37 by 15.37 Å at 90° (2.36 nm²) that is 27.5 Å high. Any DFT that went into making the slab beforehand, as for its lattice constants, was done in our DFT code, another plane-wave PAW code.", "dft": "Plane-wave PAW DFT in VASP 6.6.1, with a cutoff of 500 eV, the single k-point (0.25, 0.25), Gaussian smearing of 0.02 eV and a dipole correction. Each gas is one molecule in a box, at the same cutoff. The PAW datasets are VASP's C_GW_new, H_GW and Si, whose projectors are applied in real space on slabs. Structures were converged on r²SCAN+rVV10's own forces, to 0.03 eV/Å unless a doubt says otherwise, by our optimiser, in which a learned potential only chooses the next point. Each energy is then a single point from a fresh start, with its total moment held at a whole number. Where a closed shell on a slab had orbitals that polarise easily, or a narrow gap, a start with opposed moments was tried too, and a triplet if that won, if the gap was narrow or, in r²SCAN+rVV10, if one atom had filled and empty levels close together. A molecule with a small gap was tried at other total moments. Other methods began from r²SCAN+rVV10's moments, and on a slab kept an open shell's total. The lowest state is given, and that search can miss a lower one. The values in HSE06-D3(BJ), rev-vdW-DF2 and RPBE are such single points on r²SCAN+rVV10's structures, and not those methods' own minima or saddles. RPBE has no dispersion term, so can put a state that dispersion binds, as it does a large adsorbed molecule, far too high. Short launches in RPBE start each run, seed its spins, and print the charges of r²SCAN+rVV10's orbitals, which they then hold still. Their energies and forces, of which VASP can warn, aren't used.", "search": "Paths were searched with the potential PET-MAD (PET-MAD-S 1.6, learned from r²SCAN without spin), with D3(BJ) added. From 2 choices of reacting atoms it relaxed 302 poses with the bonds half made, tried to climb from 24 of them to saddles, and drove the bonds from 30 other starts, and found 28 paths, repeats included. 5 of the lowest paths were then tried in DFT. The record gives one that runs downhill from the gas if there is one, and otherwise the lowest, preferring those without side reactions. Each saddle has a negative curvature in DFT, and was followed down on both sides. A lower path, or another reaction altogether, may exist.", "zero_point_terms": "They are harmonic, from the vibrations of 15 atoms at and around the reacting bonds, with all the others held. Each is for r²SCAN+rVV10's own states, and needn't suit a method whose value is between others. DFT's are from central differences of 0.03 Å, which soften the turning of an X–H, so that a free H₂'s or HF's reads up to about 200i cm⁻¹. "}, "known_errors": ["Too few measurements were found to check this sort of step. Against 2 barriers to ethylene's leaving from ethyl groups on Si(001), with and without Ge, with zero-point terms added and the lowest of our mechanisms for each, r²SCAN+rVV10 was off by 0.06 eV on average (3% of their mean size), and too high in 1. On the same structures the error was 0.17 eV (9%) in HSE06-D3(BJ), 0.16 eV (8%) in rev-vdW-DF2, 0.59 eV (31%) in RPBE. Both references rest on desorption peaks with an assumed prefactor, and are uncertain by about 15%. These checks, and any counts of repeated searches, are from calculations in our DFT code, another code. On our DFT code's structures for 81 cases, VASP's barriers and energies differed from that code's by a mean 0.016 eV in r²SCAN+rVV10 (1.4% of their mean size), by 0.009 eV or less in HSE06-D3(BJ) and RPBE (under 1%), and by 0.031 eV in rev-vdW-DF2 (3%). In the 38 quickest of 64 cases that were repeated whole, r²SCAN+rVV10's values differed by a median 0.013 eV (1%). But three of those searches ended with another path or site, and had values up to fourfold, or 1.5 eV, apart.", "In 94 random steps of this kind, a second search with two to four times the tries found a path more than 0.1 eV lower, or one with no barrier, in 6, where barriers averaged 1.0 eV. Six slower ones hadn't ended, and neither search can find a mechanism that wasn't among its routes.", "In our DFT code, a finer k-mesh moved barriers and reaction energies by under 0.01 eV on average (under 1%), and by 0.17 eV at most.", "Energies are electronic ones, extrapolated to no smearing, with no zero-point, thermal or entropy terms and no spin–orbit coupling. They hold for this slab and coverage, and the slab's size wasn't varied for this case."], "doubts": ["Some of these results are doubtful; see the notes after them."], "reacting_bonds": {"site_and_mechanism": "the group's β H atom goes to the Si atom that bore the alkyl", "bonds_to_form": ["H163–Si11"], "bonds_to_break": ["C161–H163", "Si11–C160"], "bonds_free_to_break_or_stay": ["Si11–C161"]}, "outcome": "One saddle was found on the path.", "values": [{"quantity": "barrier", "definition": "The energy of the saddle less that of the surface before the step.", "eV": {"r²SCAN+rVV10": 3.38, "HSE06-D3(BJ)": 3.48, "rev-vdW-DF2": 3.18, "RPBE": 3.24}, "agreement": "The slab's 3 methods with dispersion span 0.30 eV, or 9% of r²SCAN+rVV10's value.", "zero_point_term_to_add_eV": {"r²SCAN+rVV10": -0.17}}, {"quantity": "reverse barrier", "definition": "The energy of the saddle less that of the path's end.", "eV": {"r²SCAN+rVV10": 2.04, "HSE06-D3(BJ)": 2.06, "rev-vdW-DF2": 1.92, "RPBE": 2.41}, "agreement": "The slab's 3 methods with dispersion span 0.14 eV, or 7% of r²SCAN+rVV10's value.", "zero_point_term_to_add_eV": {"r²SCAN+rVV10": 0.0}}, {"quantity": "reaction energy", "definition": "The energy of the products apart less that of the surface before the step. It's negative where the step releases energy. The surface after was relaxed from this path's end, and may not be in its lowest form.", "eV": {"r²SCAN+rVV10": 1.53, "HSE06-D3(BJ)": 1.64, "rev-vdW-DF2": 1.45, "RPBE": 0.73}, "agreement": "The slab's 3 methods with dispersion agree on the sign, and span 0.19 eV, or 12% of r²SCAN+rVV10's value. RPBE, without dispersion, has the same sign as r²SCAN+rVV10.", "zero_point_term_to_add_eV": {"r²SCAN+rVV10": -0.17}}, {"quantity": "reaction energy before anything leaves", "definition": "The energy of the path's end less that of the surface before the step.", "eV": {"r²SCAN+rVV10": 1.34, "HSE06-D3(BJ)": 1.41, "rev-vdW-DF2": 1.26, "RPBE": 0.83}, "agreement": "The slab's 3 methods with dispersion agree on the sign, and span 0.15 eV, or 11% of r²SCAN+rVV10's value. RPBE, without dispersion, has the same sign as r²SCAN+rVV10.", "zero_point_term_to_add_eV": {"r²SCAN+rVV10": -0.16}}, {"quantity": "desorption energy of what leaves", "definition": "The energy of the products apart less that of the path's end. It includes the surface's relaxation afterwards, and no barrier to it was searched for.", "eV": {"r²SCAN+rVV10": 0.19, "HSE06-D3(BJ)": 0.23, "rev-vdW-DF2": 0.19, "RPBE": -0.1}, "agreement": "The slab's 3 methods with dispersion agree on the sign, and span 0.04 eV, or 21% of r²SCAN+rVV10's value. RPBE, without dispersion, has the opposite sign to r²SCAN+rVV10.", "zero_point_term_to_add_eV": {"r²SCAN+rVV10": -0.01}}], "rate_constants": {"about": "log₁₀ of rates in s⁻¹ over one saddle at one site, by harmonic transition-state theory. Each takes its method's energies, and r²SCAN+rVV10's quantum vibrations of the atoms that the zero-point terms cover, with those under 50 cm⁻¹ raised to that. The spread is that of the methods with dispersion. It isn't the whole error, since tunnelling, other paths, anharmonic motion and the other atoms' entropy are left out. None is given where a barrier is too low for the theory, or from a molecule that the method binds by under 3kT. They haven't been checked against measurements, and aren't rates of growth or etching.", "tables": [{"of": "From the surface before the step over the saddle.", "rates": [{"celsius": 400, "log10_per_second": {"r²SCAN+rVV10": -10.7, "HSE06-D3(BJ)": -11.5, "rev-vdW-DF2": -9.3, "RPBE": -9.7}, "spread_in_decades": 2.2}, {"celsius": 600, "log10_per_second": {"r²SCAN+rVV10": -5.1, "HSE06-D3(BJ)": -5.7, "rev-vdW-DF2": -4.0, "RPBE": -4.3}, "spread_in_decades": 1.7}, {"celsius": 800, "log10_per_second": {"r²SCAN+rVV10": -1.6, "HSE06-D3(BJ)": -2.0, "rev-vdW-DF2": -0.6, "RPBE": -0.9}, "spread_in_decades": 1.4}, {"celsius": 1000, "log10_per_second": {"r²SCAN+rVV10": 0.9, "HSE06-D3(BJ)": 0.5, "rev-vdW-DF2": 1.6, "RPBE": 1.4}, "spread_in_decades": 1.1}]}, {"of": "Backwards from the path's end over the saddle. The molecule can desorb instead, so this doesn't rank gases by how readily they react.", "rates": [{"celsius": 400, "log10_per_second": {"r²SCAN+rVV10": -4.2, "HSE06-D3(BJ)": -4.4, "rev-vdW-DF2": -3.4, "RPBE": null}, "spread_in_decades": 1.0}]}]}, "notes": ["A separate search over sites and conformers found no product of this equation alone that lies more than 0.05 eV below this path's.", "HSE06-D3(BJ)'s exact exchange is on VASP's coarser grid (PRECFOCK = Fast). "], "states": {"about": "All of these are r²SCAN+rVV10's, unless a key names another method. An atom's number is its place in the cell, and a bonded neighbour is any atom within about 1.3 times the sum of the covalent radii, which at a saddle can be a mere contact. Energies count from the surface before the step, with any arriving gas far away. An imaginary wavenumber is from DFT's curvature along a direction that the optimiser's model gave, so its size is roughly a lower limit. Stiff vibrations are the harmonic ones above 1300 cm⁻¹, of the atoms around the reacting bonds alone. A slab's gap and edges are those of the whole thin slab at its k-points, surface states and underside included, so they aren't the material's own. Those points omit Γ, so they can overstate even the slab's gap, and serve only to compare states. Where a molecule has no bound empty level, its LUMO is a state of its box. The dipole is the whole cell's, and is positive where its positive end is on top. Bader's charges are left out where their basins were doubtful, and on a slab with covalent bonds between like atoms, where their signs can mislead. Hirshfeld's are on another scale, and are usually several times smaller. ", "in_order": [{"state": "the surface before the step", "is": "a minimum", "energy_eV": 0.0, "lengths_Å": {"H163–Si11": 3.0, "C161–H163": 1.1, "Si11–C160": 1.91, "Si11–C161": 2.82}, "bonded_neighbours_Å": {"Si11": "C160 1.91, Si27 2.36, Si23 2.37, Si12 2.40", "C160": "H169 1.10, C161 1.53, C165 1.53, Si11 1.91", "C161": "H163 1.10, H162 1.10, H164 1.10, C160 1.53", "H163": "C161 1.10"}, "hirshfeld_charges_e": {"Si11": 0.12, "C160": -0.1, "C161": -0.11, "H163": 0.02}, "gap_eV": {"r²SCAN+rVV10": 1.97, "HSE06-D3(BJ)": 2.4}, "band_edges_from_the_vacuum_eV": {"r²SCAN+rVV10": {"highest_filled": -5.26, "lowest_empty": -3.29}, "HSE06-D3(BJ)": {"highest_filled": -5.51, "lowest_empty": -3.1}}, "dipole_e_Å": 0.37}, {"state": "the path's start", "is": "a minimum", "energy_eV": 0.0, "lengths_Å": {"H163–Si11": 3.03, "C161–H163": 1.1, "Si11–C160": 1.9, "Si11–C161": 2.82}}, {"state": "the saddle", "is": "a saddle", "energy_eV": 3.38, "lengths_Å": {"H163–Si11": 1.59, "C161–H163": 1.91, "Si11–C160": 2.23, "Si11–C161": 2.33}, "angles_deg": {"C161–H163–Si11": 83, "C160–Si11–H163": 89, "C161–Si11–H163": 54}, "imaginary_wavenumber_per_cm": 391, "bonded_neighbours_Å": {"Si11": "H163 1.59, C160 2.23, C161 2.33, Si27 2.34, Si23 2.35, Si12 2.75", "C160": "H169 1.09, C161 1.38, C165 1.50, Si11 2.23", "C161": "H164 1.09, H162 1.09, C160 1.38, Si11 2.33", "H163": "Si11 1.59"}, "hirshfeld_charges_e": {"Si11": 0.12, "C160": -0.04, "C161": -0.01, "H163": -0.09}, "gap_eV": {"r²SCAN+rVV10": 1.35, "HSE06-D3(BJ)": 1.77}, "dipole_e_Å": 0.67}, {"state": "the path's end", "is": "a minimum", "energy_eV": 1.34, "lengths_Å": {"H163–Si11": 1.49, "C161–H163": 3.4, "Si11–C160": 4.72, "Si11–C161": 4.19}, "bonded_neighbours_Å": {"Si11": "H163 1.49, Si23 2.36, Si27 2.36, Si12 2.41", "C160": "H169 1.09, C161 1.33, C165 1.49", "C161": "H162 1.08, H164 1.09, C160 1.33", "H163": "Si11 1.49"}, "hirshfeld_charges_e": {"Si11": 0.07, "C160": -0.03, "C161": -0.11, "H163": -0.07}, "gap_eV": {"r²SCAN+rVV10": 1.97, "HSE06-D3(BJ)": 2.41}, "dipole_e_Å": 0.28}, {"state": "the surface after the step", "is": "a minimum", "lengths_Å": {"H163–Si11": 1.49}, "stiff_vibrations_per_cm": [2153, 2159], "bonded_neighbours_Å": {"Si11": "H163 1.49, Si23 2.36, Si27 2.36, Si12 2.41", "H163": "Si11 1.49"}, "hirshfeld_charges_e": {"Si11": 0.07, "H163": -0.07}, "gap_eV": {"r²SCAN+rVV10": 1.98, "HSE06-D3(BJ)": 2.41}, "band_edges_from_the_vacuum_eV": {"r²SCAN+rVV10": {"highest_filled": -5.38, "lowest_empty": -3.4}, "HSE06-D3(BJ)": {"highest_filled": -5.63, "lowest_empty": -3.22}}, "dipole_e_Å": 0.21}, {"state": "the leaving gas", "is": "a molecule of C₃H₆", "bonded_neighbours_Å": {"C160": "H169 1.09, C161 1.33, C165 1.49", "C161": "H162 1.08, H164 1.09, C160 1.33"}, "hirshfeld_charges_e": {"C160": -0.04, "C161": -0.11}, "homo_lumo_gap_eV": {"r²SCAN+rVV10": 6.01, "HSE06-D3(BJ)": 6.57}}]}, "structures": {"about": "Positions in Å of the reacting groups and the atoms that hold them, with the vacuum along +z. The slab is periodic in its plane, so two bonded atoms may be printed a cell apart. The minima and saddles are r²SCAN+rVV10's.", "the path's start": "Si11 8.44 7.71 15.03; Si12 10.85 7.69 14.97; Si23 7.80 5.78 13.81; Si27 7.81 9.59 13.76; C160 7.81 7.84 16.82; C161 6.28 7.87 16.83; H162 5.89 8.70 16.23; H163 5.87 6.94 16.43; H164 5.90 7.99 17.85; C165 8.34 6.73 17.73; H166 8.02 6.90 18.77; H167 7.97 5.75 17.42; H168 9.44 6.69 17.73; H169 8.19 8.81 17.18", "the saddle": "Si11 7.99 7.71 14.98; Si12 10.74 7.70 15.00; Si23 7.77 5.71 13.75; Si27 7.79 9.66 13.71; C160 8.22 7.86 17.19; C161 6.87 8.04 17.00; H162 6.44 9.03 16.85; H163 6.41 7.69 15.18; H164 6.16 7.24 17.19; C165 8.80 6.60 17.76; H166 9.10 6.77 18.80; H167 8.07 5.79 17.74; H168 9.69 6.27 17.22; H169 8.85 8.75 17.21", "the path's end": "Si11 8.41 7.68 14.99; Si12 10.82 7.68 14.98; Si23 7.80 5.77 13.76; Si27 7.80 9.61 13.77; C160 10.70 9.21 18.83; C161 9.57 9.78 18.42; H162 9.55 10.82 18.08; H163 7.87 7.67 16.38; H164 8.63 9.24 18.41; C165 10.82 7.81 19.32; H166 11.14 7.80 20.37; H167 9.87 7.28 19.25; H168 11.57 7.25 18.76; H169 11.62 9.80 18.81"}, "notes_on_the_results": {"doubts": ["Another proposed path, which might be lower, came to nothing in DFT. It reacted in another way first."]}, "run_times": ["relaxations with the learned potential PET-MAD and D3(BJ) (169 atoms): 90 s on 8 vCPUs (AMD EPYC).", "search for the step's paths with the learned potential PET-MAD and D3(BJ), 2 runs (169 atoms): 4,060 to 5,312 s each on 16 vCPUs (AMD EPYC).", "r²SCAN+rVV10 relaxation in VASP, with the learned potential PET-MAD choosing the steps, 3 runs (160 to 169 atoms): 928 to 1,167 s each on 32 vCPUs (AMD EPYC).", "r²SCAN+rVV10 single point in VASP, after a rough start in RPBE, 6 runs (160 to 169 atoms): 412 to 750 s each on 32 vCPUs (AMD EPYC, Intel Xeon).", "r²SCAN+rVV10 search for saddles and their ends in VASP, with the learned potential PET-MAD choosing the steps, 2 runs (169 atoms): 54,323 to 58,962 s each on 32 vCPUs (AMD EPYC, Intel Xeon).", "search for the lowest product with the learned potential PET-MAD and D3(BJ) (169 atoms): 313 s on 16 vCPUs (AMD EPYC).", "r²SCAN+rVV10 relaxation of a molecule in VASP, with the learned potential PET-MAD choosing the steps, 2 runs (9 atoms): 146 to 158 s each on 8 vCPUs (AMD EPYC, Intel Xeon).", "r²SCAN+rVV10 single point of a molecule in VASP, after a rough start in RPBE, 2 runs (9 atoms): 170 to 175 s each on 8 vCPUs (AMD EPYC, Intel Xeon).", "rev-vdW-DF2 single point of a molecule in VASP, after a rough start in RPBE, 2 runs (9 atoms): 46 to 71 s each on 8 vCPUs (AMD EPYC, Intel Xeon).", "RPBE single point of a molecule in VASP, after a rough start in RPBE, 2 runs (9 atoms): 26 to 34 s each on 8 vCPUs (AMD EPYC, Intel Xeon).", "HSE06-D3(BJ) single point of a molecule in VASP, after a rough start in RPBE, 2 runs (9 atoms): 36 to 47 s each on 8 vCPUs (AMD EPYC, Intel Xeon).", "rev-vdW-DF2 single point in VASP, after a rough start in RPBE, 5 runs (160 to 169 atoms): 373 to 633 s each on 16 vCPUs (AMD EPYC, Intel Xeon).", "RPBE single point in VASP, after a rough start in RPBE, 5 runs (160 to 169 atoms): 313 to 455 s each on 16 vCPUs (AMD EPYC, Intel Xeon).", "HSE06-D3(BJ) single point in VASP, after a rough start in RPBE, 5 runs (160 to 169 atoms): 1,359 to 3,629 s each on 32 vCPUs (AMD EPYC, Intel Xeon).", "r²SCAN+rVV10 force constants by finite differences in VASP, 5 runs (160 to 169 atoms): 5,554 to 24,400 s each on 32 vCPUs (AMD EPYC, Intel Xeon).", "r²SCAN+rVV10 force constants by finite differences in VASP, 2 runs (9 atoms): 1,463 to 2,623 s each on 8 vCPUs (AMD EPYC, Intel Xeon)."]}